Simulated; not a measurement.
{"formula": "Sb2Br9", "space_group": "P-3m1", "property": "optical response and colour of a metal", "method": {"name": "r²SCAN+rVV10", "program": "dft", "known_error": "In our tests on 21 metals, its reflectance near 633 nm missed the measured one by 4 percentage points in the median, but by 19 to 28 in copper, TiN and AuAl₂, and in an earlier test by 38 in VN."}, "notes": ["The spectrum is that of independent particles, without local fields or spin–orbit coupling. The free electrons' damping isn't calculated, but taken as 0.1 eV. The transitions between bands are smeared by 0.1 eV, and their lifetimes, which would smooth peaks and dips, are left out.", "A reflectance is a flat surface's at normal incidence, and the colour is that of its mirror reflection in daylight. They and ε are means over polarisations. The film is free-standing and has that mean ε, and the sunlight is AM1.5G. The sphere is far smaller than the wavelength, and a value for a range is a mean over photon energy. The dip is the lowest clear local minimum from 390 to 750 nm, and its place is only rough.", "Local fields would change ε most for light polarised perpendicular to its layers.", "The lowest plasmon is taken as the first energy at which ε₁ rises through zero with an ε₂ under 2, or under 5 if that zero is sharp. The strongest peak of energy loss can lie far higher. Over 8 eV ε₁ often grazes zero, so the plasmon can be many eV wide, and another zero could have counted. Its energy hasn't been tested against measurement."], "caution": "The crystal's structure or ground state is in some doubt; see the notes after the results.", "values": {"unscreened_plasma_energy_of_free_electrons_eV": 1.58, "least_unscreened_plasma_energy_over_polarisations_eV": 0.75, "polarisation_of_plasmon_and_onset": "across c", "lowest_plasmon_eV": 13.8, "interband_onset_eV": null, "reflectance_percent": {"450 nm": 10, "550 nm": 7, "633 nm": 12, "650 nm": 12}, "permittivity_at_633_nm": {"ε1": 2.3, "ε2": 2.2}, "dip_in_reflectance": {"wavelength_nm": 520, "reflectance_percent": 7}, "interband_ε2": {"0.5 eV": 1.0, "0.75 eV": 2.5, "1 eV": 2.6, "1.25 eV": 2.8, "1.5 eV": 3.2, "2 eV": 2.0, "3 eV": 0.8, "5 eV": 2.2}, "colour_CIELAB": {"L*": 34, "a*": 12, "b*": -5, "C*": 13}, "sunlight_absorbed_by_an_opaque_piece_percent": 85, "daylight_through_a_10_nm_film_percent": 87, "width_of_hyperbolic_range_eV": 0.3, "absorption_of_a_small_sphere_in_water_um2_per_um3": {"400 to 700 nm": 6.4, "700 to 1350 nm": 8.3}, "mean_interband_ε2_from_800_to_2500_nm": 2.5}, "structure": {"cell": {"a": 7.437, "c": 9.212}, "sites": [["Sb", "2d", "1/3", "2/3", 0.1928], ["Br", "3e", 0.5, 0, 0], ["Br", "6i", 0.1658, 0.8342, 0.3292]], "relaxed_in": "r²SCAN+rVV10", "starting_structure": "a calculated one from the Materials Project"}, "ground_state": {"method": "r²SCAN+rVV10", "program": "dft", "energy_above_hull_meV_per_atom": 125, "magnetic_order": "none"}, "notes_on_the_results": {"notes": ["The free electrons' plasma energy is 1.58 eV (1.9 across c and 0.8 along c). The plasmon is given for light polarised across c, where the crystal conducts best. That polarisation's ε₁ first rises through zero at 0.78 eV, but with an ε₂ of 2.9 that is too damped to count as a plasmon. With such a loss a zero counts only if its width is under a fifth of its energy, and this one's width is 0.57 eV. The lowest zero that is sharp, or has little loss, is the plasmon at 13.80 eV. By axis, the lowest plasmons are: none under 8 eV (a zero at 0.78 eV is too damped) across c and 4.37 eV (a zero at 0.27 eV is too damped) along c.", "Up to 8 eV, the mean ε₂ of the transitions between bands has 5 peaks, of which the lowest in energy and the most prominent are 3.2 at 1.5 eV, 4.4 at 4.0 eV, 4.0 at 4.7 eV and 5.4 at 5.7 eV. For light polarised across c, the ε₂ of the transitions between bands is already over 1 at 0.3 eV, the lowest energy that is looked at, so no onset is given. But it falls under 1 higher up. Counting only energies below 5 eV, it stays there longest from 2.28 eV, and that stretch ends at 2.97 eV. A clear window, in which it stays under 1 just above the plasmon, is looked for only where the plasmon lies under 5 eV.", "At 633 nm, depending on the polarisation, it reflects 14% across c and 8% along c, a contrast of 6 points.", "Between 0.5 and 5 eV, a small sphere of it in water absorbs with its most prominent peak at 4.89 eV, where its cross-section for each volume is 39 μm² per μm³ and ε is 1.7 + 3.9i for the polarisation that absorbs most. The sphere's plasmon needs ε₁ near −3.5 and a small ε₂.", "From 0.32 eV to 0.62 eV the crystal is hyperbolic: ε₁ is negative for one polarisation and positive for another, and in both larger in size than ε₂. The loss matters least at 0.38 eV, where ε is −17 + 7.6i across c and 3.7 + 1.2i along c. Its lower end is set by the positive ε₁, and just beyond it ε is 1.8 + 2.1i along c. Its upper end is set by the negative ε₁, and just beyond it ε is −2.7 + 2.7i across c.", "The remaining notes are on the crystal's structure and ground state.", "By the formula's charges, its Sb has a partly filled s shell, so in the real crystal those ions may split into two valences and open a gap. In our tests BaBiO₃, SrBiO₃ and BiO₂ were metals with one Bi site, but had gaps in lower forms with two."]}, "run_times": {"this_property": ["r²SCAN+rVV10 single point with independent-particle optics (11 atoms, 144 k-points, 115 empty bands, k·p interpolation between the k-points): 60 min on 4 vCPUs (AMD EPYC)."]}}